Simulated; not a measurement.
{"material": "amorphous Hf₀.₆La₀.₄O₁.₁N₀.₄₇ on GaN", "family": "amorphous insulators on GaN and silicon carbide", "design": {"channel": "GaN", "host": "Hf", "guest": "La", "share": 0.4, "nitrogen": 0.3}, "what": "one cell of amorphous Hf₀.₆La₀.₄O₁.₁N₀.₄₇", "formula": "Hf23La15N17O43", "method": "Quenched from the melt with the learned potential PET-MAD, which also gave the vibrations, and relaxed with its cell in r²SCAN (our DFT code). The gap with vibrations is from one snapshot, so its difference from the gap at rest is noisy. A gap is at Γ. It passes over one filled level for every 20 anions, and up to as many empty ones that are spread over fewer than ten atoms. The optical permittivity is from r²SCAN in VASP.", "check_against_measurements": {"summary": "Barriers for holes were compared with 18 photoemission values from three groups, mostly of simple oxides on GaN. A change of insulator within one group's values was 0.63 eV off, against 1.03 eV for predicting no change, but among the metal oxides alone it was hardly better than predicting no change. Barriers for electrons failed the same check (1.6 eV off, no better than no change), and oxynitrides, the interface's own dipole and the other properties are unchecked.", "properties": {"barrier for holes": {"bar": "missed, with an error in a change of 0.63 eV, where 0.5 was allowed and predicting no change gives 1.03", "least_change_taken_as_resolved": "0.65 eV"}}, "failed": {"barrier for electrons": "an error in a change of 1.63 eV, against a bar of 0.50 and 1.60 for predicting no change"}}, "known_limit": "Against 12 measured cases on GaN and SiC, ten of this method's conduction edges were within about 0.8 eV, as often high as low. MgO's was about 3 eV too low, and that of an oxide of Al and Ti 1.5 eV too high. So a change in the barrier for electrons between insulators was no better than predicting none.", "caveats": ["By our own rule, a cell is partly crystallised if its cations' strongest Bragg peak is over half a perfect crystal's. Glassy ones have 0.15 to 0.4 of it, and some lie between.", "The hybrid's gaps of these glasses can miss those of real films by about 2 eV either way. Silica's is 9.9 eV against a measured 8.9 (Afanas'ev and Stesmans, 2000), and MgO's barriers on GaN are 2.3 eV for holes and 0.1 for electrons, against a measured 1.2 and 2.8 (Supardan and colleagues, 2019)."], "quench_ps": 13.8, "partly_crystallised": false, "density_g_cm3": 7.928, "optical_permittivity_zz": 4.863, "gap_ev": {"r2scan": 2.368, "hse06": 3.046, "dielectric_dependent_pbe0": 3.473, "dielectric_dependent_pbe0_with_vibrations": 3.236}, "cations": {"Hf": {"anions_around": 5.609, "median_bond_angstrom": 2.116}, "La": {"anions_around": 6.533, "median_bond_angstrom": 2.5}}, "largest_force_left_ev_angstrom": 0.05, "structure_from_learned_potential": {"lattice_angstrom": [[11.405, 0.0, 0.0], [0.0, 11.405, 0.0], [0.0, 0.0, 11.405]], "sites_fractional": [["N", 0.8896, 0.0444, 0.942], ["Hf", 0.9647, 0.4406, 0.2461], ["Hf", 0.9657, 0.4917, 0.7009], ["Hf", 0.6165, 0.1443, 0.1245], ["N", 0.5371, 0.2729, 0.2205], ["O", 0.3986, 0.8678, 0.7644], ["La", 0.907, 0.1664, 0.286], ["Hf", 0.8217, 0.8912, 0.0097], ["Hf", 0.7748, 0.5208, 0.4382], ["La", 0.8149, 0.9457, 0.5009], ["O", 0.8053, 0.5121, 0.6114], ["N", 0.9374, 0.5758, 0.3725], ["Hf", 0.5395, 0.9658, 0.6782], ["La", 0.6841, 0.6519, 0.7311], ["N", 0.6895, 0.675, 0.378], ["O", 0.316, 0.2553, 0.0502], ["O", 0.5208, 0.661, 0.6114], ["O", 0.0959, 0.5224, 0.1502], ["Hf", 0.4483, 0.3407, 0.3772], ["O", 0.3128, 0.5136, 0.0323], ["La", 0.8965, 0.2957, 0.9597], ["Hf", 0.1223, 0.8659, 0.1802], ["O", 0.9132, 0.9915, 0.6867], ["O", 0.0655, 0.3103, 0.3362], ["N", 0.4297, 0.3507, 0.8306], ["La", 0.334, 0.6267, 0.561], ["O", 0.5843, 0.6641, 0.9025], ["O", 0.4589, 0.8881, 0.0078], ["N", 0.7293, 0.4618, 0.8842], ["Hf", 0.4192, 0.2866, 0.661], ["O", 0.9303, 0.648, 0.7953], ["O", 0.1945, 0.5882, 0.3847], ["La", 0.8537, 0.721, 0.2472], ["O", 0.7128, 0.7573, 0.0892], ["N", 0.6123, 0.4479, 0.3756], ["O", 0.2359, 0.2873, 0.677], ["Hf", 0.7758, 0.0482, 0.7953], ["O", 0.6174, 0.9888, 0.8401], ["O", 0.0954, 0.5553, 0.6054], ["N", 0.1802, 0.7988, 0.5634], ["La", 0.0678, 0.1579, 0.665], ["La", 0.2271, 0.3484, 0.8825], ["O", 0.0009, 0.2905, 0.1287], ["O", 0.9247, 0.7646, 0.5707], ["N", 0.1014, 0.8542, 0.8268], ["Hf", 0.9521, 0.8141, 0.7374], ["O", 0.5948, 0.347, 0.6662], ["O", 0.574, 0.2075, 0.9716], ["Hf", 0.0731, 0.0194, 0.9253], ["O", 0.0365, 0.4509, 0.8612], ["O", 0.4828, 0.036, 0.1716], ["La", 0.7106, 0.2518, 0.5338], ["N", 0.3839, 0.4715, 0.2552], ["O", 0.756, 0.1042, 0.3906], ["O", 0.4312, 0.6829, 0.3954], ["O", 0.7684, 0.2365, 0.1355], ["N", 0.5828, 0.4915, 0.1174], ["N", 0.9682, 0.8205, 0.0823], ["Hf", 0.5321, 0.5895, 0.2806], ["N", 0.3039, 0.2343, 0.366], ["N", 0.0392, 0.8192, 0.3406], ["N", 0.8272, 0.3581, 0.3477], ["O", 0.3766, 0.4203, 0.5322], ["O", 0.5148, 0.215, 0.4921], ["Hf", 0.2376, 0.9065, 0.7085], ["Hf", 0.431, 0.3896, 0.0999], ["Hf", 0.5658, 0.7761, 0.4708], ["La", 0.4145, 0.0664, 0.9207], ["N", 0.8327, 0.517, 0.1368], ["Hf", 0.0561, 0.6841, 0.4675], ["La", 0.1937, 0.198, 0.2049], ["O", 0.806, 0.8395, 0.839], ["Hf", 0.6941, 0.3801, 0.2214], ["O", 0.4802, 0.7107, 0.1569], ["Hf", 0.1359, 0.9421, 0.4482], ["O", 0.9998, 0.0544, 0.4584], ["Hf", 0.5632, 0.8694, 0.1515], ["O", 0.7628, 0.2216, 0.8], ["O", 0.211, 0.0332, 0.5856], ["Hf", 0.245, 0.5858, 0.2073], ["N", 0.2145, 0.7353, 0.1115], ["O", 0.0645, 0.1949, 0.8729], ["O", 0.5755, 0.8891, 0.3284], ["O", 0.6915, 0.0631, 0.6264], ["O", 0.9862, 0.3342, 0.6209], ["O", 0.6669, 0.8381, 0.6105], ["La", 0.3994, 0.7102, 0.9594], ["O", 0.7082, 0.9827, 0.1194], ["O", 0.4564, 0.9151, 0.5292], ["O", 0.14, 0.0193, 0.0841], ["Hf", 0.6173, 0.3323, 0.8383], ["La", 0.1701, 0.3777, 0.4857], ["Hf", 0.6971, 0.5755, 0.0178], ["O", 0.4496, 0.1148, 0.7096], ["La", 0.4281, 0.0522, 0.377], ["O", 0.2278, 0.0479, 0.8289], ["O", 0.2262, 0.978, 0.3034], ["La", 0.0493, 0.6443, 0.981]]}, "structure_after_r2scan": {"lattice_angstrom": [[11.469, 0.334, -0.015], [0.334, 11.511, -0.227], [-0.015, -0.227, 11.301]], "sites_fractional": [["N", 0.8932, 0.0407, 0.9524], ["Hf", 0.9608, 0.4325, 0.2525], ["Hf", 0.945, 0.4923, 0.7128], ["Hf", 0.62, 0.142, 0.1143], ["N", 0.5386, 0.2676, 0.2199], ["O", 0.4112, 0.8904, 0.7527], ["La", 0.9063, 0.1642, 0.2894], ["Hf", 0.8343, 0.8876, 0.0102], ["Hf", 0.7679, 0.5306, 0.4374], ["La", 0.8217, 0.9528, 0.5071], ["O", 0.794, 0.5311, 0.6119], ["N", 0.9341, 0.5723, 0.3806], ["Hf", 0.5414, 0.9901, 0.6745], ["La", 0.6858, 0.6824, 0.7319], ["N", 0.6891, 0.6814, 0.3735], ["O", 0.3104, 0.2357, 0.0462], ["O", 0.5274, 0.6785, 0.6003], ["O", 0.0651, 0.542, 0.1593], ["Hf", 0.4449, 0.3498, 0.3703], ["O", 0.2782, 0.4892, 0.0372], ["La", 0.8951, 0.3055, 0.9619], ["Hf", 0.1286, 0.857, 0.1829], ["O", 0.9206, 0.9981, 0.6954], ["O", 0.0601, 0.3054, 0.3458], ["N", 0.4198, 0.3713, 0.8466], ["La", 0.3438, 0.6297, 0.5556], ["O", 0.5808, 0.6535, 0.891], ["O", 0.4491, 0.8609, 0.0095], ["N", 0.7586, 0.4695, 0.8719], ["Hf", 0.4201, 0.3024, 0.673], ["O", 0.9387, 0.6595, 0.8003], ["O", 0.1949, 0.5717, 0.3932], ["La", 0.8648, 0.709, 0.2393], ["O", 0.7314, 0.7527, 0.0681], ["N", 0.608, 0.4552, 0.3724], ["O", 0.2355, 0.2898, 0.6774], ["Hf", 0.7749, 0.0521, 0.8064], ["O", 0.6165, 0.9955, 0.8442], ["O", 0.0729, 0.5505, 0.6114], ["N", 0.1849, 0.7899, 0.5695], ["La", 0.063, 0.1578, 0.662], ["La", 0.2138, 0.3342, 0.8867], ["O", 0.0107, 0.2935, 0.1289], ["O", 0.9269, 0.7732, 0.5711], ["N", 0.1105, 0.8553, 0.8312], ["Hf", 0.963, 0.8188, 0.7392], ["O", 0.5928, 0.3509, 0.6859], ["O", 0.5478, 0.2157, 0.9773], ["Hf", 0.0735, 0.0199, 0.9285], ["O", 0.0335, 0.4519, 0.8678], ["O", 0.49, 0.0348, 0.1453], ["La", 0.7031, 0.263, 0.5322], ["N", 0.3944, 0.48, 0.2407], ["O", 0.7585, 0.1047, 0.3926], ["O", 0.4287, 0.6981, 0.3888], ["O", 0.7696, 0.2288, 0.1318], ["N", 0.5846, 0.4462, 0.0518], ["N", 0.9801, 0.8112, 0.0836], ["Hf", 0.5263, 0.5946, 0.2832], ["N", 0.3075, 0.2464, 0.3546], ["N", 0.0478, 0.8082, 0.3416], ["N", 0.8225, 0.3531, 0.3462], ["O", 0.3723, 0.4256, 0.5369], ["O", 0.5147, 0.2265, 0.4891], ["Hf", 0.2434, 0.9069, 0.7115], ["Hf", 0.4314, 0.3656, 0.0791], ["Hf", 0.5649, 0.7906, 0.466], ["La", 0.4118, 0.0495, 0.9304], ["N", 0.8111, 0.5035, 0.1498], ["Hf", 0.0554, 0.6758, 0.4739], ["La", 0.189, 0.192, 0.203], ["O", 0.8097, 0.8517, 0.8322], ["Hf", 0.6935, 0.3768, 0.2161], ["O", 0.5336, 0.6848, 0.1359], ["Hf", 0.1396, 0.9309, 0.4498], ["O", 0.0024, 0.05, 0.4597], ["Hf", 0.5752, 0.8618, 0.1341], ["O", 0.7447, 0.2216, 0.8417], ["O", 0.2087, 0.0249, 0.5887], ["Hf", 0.2322, 0.5693, 0.2085], ["N", 0.2312, 0.7206, 0.1243], ["O", 0.0521, 0.1914, 0.8685], ["O", 0.5601, 0.8834, 0.3084], ["O", 0.6974, 0.0787, 0.6368], ["O", 0.9677, 0.3336, 0.6314], ["O", 0.667, 0.8543, 0.6021], ["La", 0.4037, 0.6753, 0.975], ["O", 0.7141, 0.9746, 0.1205], ["O", 0.4661, 0.9447, 0.5183], ["O", 0.1394, 0.0105, 0.0891], ["Hf", 0.6133, 0.3529, 0.8626], ["La", 0.1658, 0.38, 0.497], ["Hf", 0.6968, 0.5685, 0.0129], ["O", 0.4484, 0.1354, 0.7188], ["La", 0.4341, 0.0634, 0.3599], ["O", 0.2271, 0.0488, 0.8334], ["O", 0.228, 0.9725, 0.309], ["La", 0.0669, 0.6377, 0.9709]]}, "run_times": ["r²SCAN and HSE06 on the channel's crystal in our DFT code (4 atoms): 11 s on 16 vCPUs (Intel Xeon).", "melt, quench and vibrations of the glass with PET-MAD, 6 runs (98 atoms): 682 to 764 s each on 4 vCPUs (Intel Xeon).", "r²SCAN relaxation of the glass in our DFT code, 6 runs (98 atoms): 229 to 526 s each on 16 vCPUs (Intel Xeon).", "levels of the glass in our DFT code, once with HSE06 and twice with dielectric-dependent PBE0, 6 runs (98 atoms): 646 to 1,041 s each on 16 vCPUs (Intel Xeon).", "melt and quench of the insulator on the channel with PET-MAD, 10 runs (278 atoms): 1,190 to 1,556 s each on 16 vCPUs (AMD EPYC).", "r²SCAN relaxation of the stack in our DFT code, 10 runs (368 atoms): 629 to 1,324 s each on 16 vCPUs (AMD EPYC, Intel Xeon)."]}